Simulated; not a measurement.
{"formula": "K2InGaF6", "space_group": "R-3", "property": "spin–orbit splittings at the band edges", "method": {"name": "r²SCAN with spin–orbit coupling", "program": "dft", "known_error": "In our tests on 11 semiconductors with no atom heavier than tellurium, r²SCAN's split-off energies were typically 5% under the measured ones (in Carrier and Wei, arXiv:cond-mat/0403409), while its gaps are usually too narrow, and its spin splittings have had only one test against measurement (Sakano et al., arXiv:1205.3005)."}, "notes": ["The bands, and so the gap, were made self-consistent with spin–orbit coupling, with no atom moved.", "The crystal has an inversion, which with time reversal keeps every level twofold, so no band's spins are split.", "Coordinates of k are in the reciprocal axes of the conventional cell.", "The remaining notes are on the crystal's structure and ground state.", "The gap of a halide in r²SCAN is typically 25 to 35% too narrow, by our tests."], "structure": {"cell": {"a": 6.357, "c": 14.447}, "sites": [["K", "6c", 0, 0, 0.2606], ["In", "3a", 0, 0, 0], ["Ga", "3b", 0, 0, 0.5], ["F", "18f", 0.0415, 0.2622, 0.5764]], "relaxed_in": "r²SCAN", "starting_structure": "a calculated one from the Alexandria database"}, "values": {"r²SCAN_gap_without_the_coupling_eV": 3.82, "r²SCAN_gap_with_the_coupling_eV": 3.8, "valence_top_at": "zone-boundary point k = (0, 0.5, 1)", "conduction_bottom_at": "zone-boundary point k = (0, 0, 1.5)", "valence_spin_splitting_meV": 0, "valence_spin_splitting_coefficient_α_eV_Å": 0, "conduction_spin_splitting_meV": 0, "conduction_spin_splitting_coefficient_α_eV_Å": 0}, "ground_state": {"method": "r²SCAN", "program": "dft", "energy_above_hull_meV_per_atom": 66, "magnetic_order": "none"}, "notes_on_the_results": {"notes": ["Without the coupling, neither edge is a threefold level that lies clear of the other bands, so no split-off energy is given."]}, "run_times": {"this_property": ["r²SCAN+SOC single point with band energies (10 atoms, 4×4×4 k-mesh, with a search for the band edges over many further k-points): 10 s on 16 vCPUs (Intel Xeon)."]}}